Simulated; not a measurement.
{"formula": "Mg(IO3)2·4H2O", "space_group": "P2_1/c", "property": "spin–orbit splittings at the band edges", "method": {"name": "r²SCAN with spin–orbit coupling", "program": "dft", "known_error": "In our tests on 11 semiconductors with no atom heavier than tellurium, r²SCAN's split-off energies were typically 5% under the measured ones (in Carrier and Wei, arXiv:cond-mat/0403409), while its gaps are usually too narrow, and its spin splittings have had only one test against measurement (Sakano et al., arXiv:1205.3005)."}, "notes": ["The bands, and so the gap, were made self-consistent with spin–orbit coupling, with no atom moved.", "The crystal has an inversion, which with time reversal keeps every level twofold, so no band's spins are split.", "Coordinates of k are in the reciprocal axes of the conventional cell.", "The remaining notes are on the crystal's structure and ground state.", "In a crystal of molecules, the gap in r²SCAN+rVV10 was typically 35 to 45% narrower than by G₀W₀ in our tests."], "values": {"r²SCAN_gap_without_the_coupling_eV": 4.68, "r²SCAN_gap_with_the_coupling_eV": 4.6, "valence_top_at": "Γ", "conduction_bottom_at": "zone-boundary point k = (0.5, 0, 0)", "valence_spin_splitting_meV": 0, "valence_spin_splitting_coefficient_α_eV_Å": 0, "conduction_spin_splitting_meV": 0, "conduction_spin_splitting_coefficient_α_eV_Å": 0}, "structure": {"cell": {"a": 8.262, "b": 6.383, "c": 8.411, "beta": 100.2}, "sites": [["Mg", "2a", 0, 0, 0], ["H", "4e", 0.0089, 0.1176, 0.3132], ["H", "4e", 0.1572, -0.0043, 0.7585], ["H", "4e", 0.2662, 0.6182, 0.7255], ["H", "4e", 0.2765, 0.7261, 0.5567], ["I", "4e", 0.3413, 0.1842, 0.5346], ["O", "4e", 0.064, 0.5795, 0.2881], ["O", "4e", 0.1193, 0.2162, 0.485], ["O", "4e", 0.2343, 0.6039, 0.6081], ["O", "4e", 0.3432, 0.5748, 0.9412], ["O", "4e", 0.3542, 0.1086, 0.7438]], "relaxed_in": "r²SCAN+rVV10", "starting_structure": "a calculated one from the Materials Project"}, "ground_state": {"method": "r²SCAN+rVV10", "program": "dft", "energy_above_hull_meV_per_atom": 1, "magnetic_order": "none"}, "notes_on_the_results": {"notes": ["Without the coupling, neither edge is a threefold level that lies clear of the other bands, so no split-off energy is given."]}, "run_times": {"this_property": ["r²SCAN single point (42 atoms, 24 k-points): 11 s on 4 vCPUs (AMD EPYC).", "r²SCAN single point (42 atoms, 90 k-points): 13 s on 16 vCPUs (AMD EPYC).", "r²SCAN single point with band energies, 2 runs (42 atoms, 24 k-points): 12 s (bands at 20 k-points) and 17 s (bands at 73 k-points) on 16 vCPUs.", "r²SCAN+SOC single point with band energies (42 atoms, 24 k-points, with a search for the band edges over many further k-points): 37 s on 16 vCPUs (Intel Xeon).", "Together these used 22 vCPU-minutes."]}}